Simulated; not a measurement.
{"formula": "La2GaSi3", "space_group": "Pmm2", "property": "orbital make-up of the electronic states", "method": {"name": "r²SCAN, with Löwdin's projections of the states", "program": "our DFT code", "known_error": "In our tests on 61 crystals, our DFT code and VASP agreed within 0.05 eV on a centre and 1 point on a share nine times in ten, but another choice of orbitals often changes a share by 10 to 60% of itself, and typically moves a centre by 0.1 eV, or by 0.3 for an early metal's d and 0.7 for a metal's p."}, "notes": ["Our DFT code projects the states on free atoms' orbitals, made orthogonal by Löwdin's method, and our own script averages over energy, so counts and shares are approximate.", "A shell's centre is the mean energy of the middle 80% of its filled states, over all its element's atoms, and its marks are the means around their 10% and 90% points. Its count includes its share of the bonds, so a formally empty shell has one too.", "Energies are from the Fermi level, and states are counted down to −12 eV, or −17 for La 5d, Ga 4s, Ga 4p and Si 3p. A shell may have gaps between its marks, so its centre is a mean and needn't be a level. Weight in a distant band can pull a mark far out, and the centre too.", "Densities of states are of both spins, and are converged to about 5%, except beside narrow peaks and in dips. Those at the Fermi level are averaged over about 0.1 eV, so beside a steep edge they take in its tail.", "The rest of the states lies in shells that aren't named, such as most elements' outer s, or in no orbital, as between the atoms. Most metals' empty p shells aren't projected on, so their neighbours' counts and shares take in part of that weight.", "The d shell of La is wide enough to take in part of the neighbours' states, so its weight in the filled states and at the Fermi level can be too high.", "The f shell of La is empty in the free atom, so its count is mixed in from other states, and its weight in the filled states and at the Fermi level depends much on the projection."], "structure": {"cell": {"a": 4.199, "b": 4.444, "c": 7.109}, "sites": [["La", "1a", 0, 0, 0], ["La", "1c", 0.5, 0, 0.4884], ["Ga", "1b", 0, 0.5, 0.6605], ["Si", "1b", 0, 0.5, 0.3211], ["Si", "1d", 0.5, 0.5, 0.1663], ["Si", "1d", 0.5, 0.5, 0.8332]], "relaxed_in": "r²SCAN", "starting_structure": "a calculated one from the Alexandria database"}, "values": {"filled_shells": {"La 5d": {"electrons_per_atom": 2.2, "centre_eV": -2.51, "lower_mark_eV": -8.0, "upper_mark_eV": -0.5}, "La 4f": {"electrons_per_atom": 0.2, "centre_eV": -1.55, "lower_mark_eV": -5.6, "upper_mark_eV": -0.1}, "Ga 4s": {"electrons_per_atom": 1.0, "centre_eV": -7.74, "lower_mark_eV": -10.2, "upper_mark_eV": -3.6}, "Ga 4p": {"electrons_per_atom": 2.1, "centre_eV": -3.54, "lower_mark_eV": -8.6, "upper_mark_eV": -1.1}, "Si 3p": {"electrons_per_atom": 2.8, "centre_eV": -3.79, "lower_mark_eV": -7.9, "upper_mark_eV": -1.4}}, "states_at_the_fermi_level_per_eV_per_atom": 0.55, "mean_states_per_eV_per_atom_in_ranges_from_the_fermi_level": {"−1.5 to 0 eV": 0.39, "−0.3 to 0 eV": 0.45, "0 to 0.3 eV": 0.67, "0 to 1.5 eV": 0.62}, "shares_at_the_fermi_level_percent": {"La 5d": 32, "Si 3p": 26, "La 4f": 13, "Ga 4p": 8, "Ga 4s": 4, "the rest": 17}, "states_at_the_fermi_level_per_eV_per_atom_of_its_element": {"La 5d": 0.53, "La 4f": 0.21, "Ga 4s": 0.12, "Ga 4p": 0.27, "Si 3p": 0.29}}, "ground_state": {"method": "r²SCAN", "program": "our DFT code", "energy_above_hull_meV_per_atom": 27, "magnetic_order": "none"}, "notes_on_the_results": {"notes": ["Within 1.5 eV of the Fermi level the density of states, per eV and atom and averaged over about 0.1 eV, is highest (0.80) at the upper end of that range. Within 1.5 eV of the Fermi level it is lowest (0.23) at −0.45 eV."]}, "run_times": {"this_property": ["Our DFT code, r²SCAN single point with density of states (6 atoms, 360 k-points, 2,400-point k-mesh for the density of states): 21 s on 16 vCPUs (AMD EPYC)."]}}